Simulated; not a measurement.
{"material": "MgGa₂ on GaN(000-1)", "family": "contacts to nitride semiconductors", "design": {"semiconductor": "GaN", "face": "(000-1)", "contact": "MgGa2"}, "name": "MgGa₂ on GaN(000-1)", "semiconductor": "GaN", "semiconductor_face": "(000-1)", "contact": "MgGa2", "contact_structure": "relaxed from COD 1523559", "contact_space_group": "P6_3/mmc", "spin": "none, so any magnetic order is left out", "terminating_element": null, "segregated_element": null, "method": "Periodic cells of alternating semiconductor and contact, each with two interfaces and its own orientation of the contact, which takes the strain. The learned potential PET-MAD chose each cell's endings and arrangement. Our DFT code then relaxed all but the semiconductor's middle in r²SCAN (PAW, 480 eV). A barrier joins r²SCAN's Fermi level to the bulk's HSE06 band edges through the electrostatic potential in that middle, with spin–orbit coupling in the valence edge. It is the named face's, and the interface energy is the mean of that face's and the opposite one's. The interface energy is against the bulk semiconductor and the strained contact, whose strain energy is the learned potential's, at the chemical potentials given, which are in the middle of any range that is left free, and against the pure element for any added atoms. That with no reservoir has each cell at the potentials that favour it least, of those that the two crystals allow. A relaxation has settled once its forces are under 0.12 eV/Å and the next step promises under 0.03 eV, or once they are under 0.35 eV/Å and two steps have gained under 0.03 eV.", "check_against_measurements": {"summary": "This method failed its comparison with measurements on such contacts. Against published electron barriers of 13 contacts on GaN and AlN, it was 1.16 eV off (root mean square), though studies of n-type and p-type layers differ by more than that among themselves. Within one study, the difference between two contacts was 1.00 eV off, which is worse than the 0.42 eV of predicting none. AlGaN₂, BN, most compounds and interface energies are unchecked. That comparison came before the search was made to favour stoichiometric faces, and a rerun of most of its cases was still worse than predicting none. The calculated gaps of GaN and AlN are 3.15 and 5.61 eV, against a measured 3.43 (Liu et al., MRS Proceedings) and 6.02 (Physical Review B 82, 075208, 2010). So these values are this method's, and aren't known to be a real contact's.", "properties": {}}, "notes": ["on this polar face the barrier is rough, as the potential's slope in the semiconductor's middle is followed in a straight line to the face", "every interface is clean and at 0 K; the search lets the outer 3 to 4 Å of each crystal mix, which for a reactive metal can take up most or all of the contact, as that may be only 11 Å thick", "the search is short and can miss the lowest arrangement, and the barriers have no image lowering or band bending", "the k-mesh is shifted to leave out the zone's centre, so states at a band's very edge aren't sampled; a negative barrier means that the Fermi level lies in the band, and its size is rough", "VASP supplied the band edges' small steps from the k-mesh to the true extrema, and the spin–orbit shift", "in choosing the cells, any more or less N than a stoichiometric face has was priced at whichever end of the semiconductor's range of chemical potentials favours it least", "the search could add or remove outer atoms, so the element that meets the contact needn't be the one that usually ends this face"], "caution": "Some of these results are doubtful; see the notes after them.", "electron_barrier_eV": 0.43, "hole_barrier_eV": 2.72, "hse06_band_gap_eV": 3.15, "interface_energy_J_per_m2": 0.89, "interface_energy_with_no_reservoir_J_per_m2": 1.03, "values_are": "means over the cells", "cells_without_a_result": 0, "barrier_standard_error_eV": 0.19, "barrier_standard_error_is": "from the 0.27 eV by which such a contact's cells usually scatter", "chemical_potentials_against_the_elements_eV": {"Ga": -0.11, "N": -1.2, "Mg": -0.22}, "cells": [{"contact_face": "(10-10)", "contact_strains_percent": [5.1, -1.4], "area_angstrom2": 61.6, "formula": "Ga87Mg17N63", "electron_barrier_eV": 0.53, "hole_barrier_eV": 2.62, "interface_energy_J_per_m2": 0.94, "rough_electron_barrier_at_the_opposite_face_eV": 1.15, "k_mesh": [4, 4, 1], "largest_force_eV_per_angstrom": 0.07, "relaxation_settled": true, "thickest_mixed_layer_angstrom": 2.3, "contact_atoms": 41, "contact_atoms_over_3.6_angstrom_from_the_semiconductors": 23, "structure_from_the_learned_potential": {"lattice_angstrom": [[6.377, 5.523, 0.0], [-7.971, 2.761, 0.0], [-3.561, -3.25, 36.288]], "species": ["Ga", "Ga", "Ga", "Ga", "Ga", "Ga", "Ga", "Ga", "Ga", "Mg", "Mg", "Mg", "N", "Ga", "Ga", "N", "Ga", "N", "Ga", "Ga", "Ga", "N", "N", "N", "N", "Mg", "Ga", "Ga", "Ga", "Ga", "N", "N", "N", "N", "Ga", "Ga", "Ga", "N", "N", "N", "Ga", "Ga", "Ga", "Ga", "Ga", "Ga", "Ga", "N", "N", "N", "N", "N", "N", "N", "Ga", "Ga", "Ga", "Ga", "Ga", "Ga", "Ga", "N", "N", "N", "N", "N", "N", "N", "Ga", "Ga", "Ga", "Ga", "Ga", "Ga", "Ga", "N", "N", "N", "N", "N", "N", "N", "Ga", "Ga", "Ga", "Ga", "Ga", "Ga", "Ga", "N", "N", "N", "N", "N", "N", "N", "Ga", "Ga", "Ga", "Ga", "Ga", "Ga", "Ga", "N", "N", "N", "N", "N", "N", "N", "Ga", "Ga", "Ga", "Ga", "Ga", "Ga", "Ga", "N", "N", "N", "N", "N", "N", "N", "Ga", "Ga", "Ga", "Ga", "Ga", "Ga", "Ga", "N", "N", "N", "N", "N", "N", "N", "Mg", "Mg", "Mg", "Mg", "Mg", "Ga", "Ga", "Ga", "Ga", "Ga", "Ga", "Ga", "Ga", "Mg", "Mg", "Mg", "Mg", "Ga", "Ga", "Ga", "Ga", "Ga", "Ga", "Ga", "Ga", "Mg", "Mg", "Mg", "Mg"], "cartesian_positions_angstrom": [[-0.349, 1.174, -15.436], [-2.6, 6.797, -14.937], [1.069, 5.108, -14.992], [-4.518, 3.473, -15.259], [-1.876, 1.399, -13.159], [-0.807, 5.726, -13.308], [2.505, 1.609, -12.991], [3.226, 4.597, -13.414], [-1.175, 8.332, -13.181], [1.565, 7.086, -13.209], [0.289, 3.135, -13.25], [-2.82, 3.948, -13.182], [1.592, 6.447, -10.175], [3.196, 5.485, -10.723], [-1.571, 8.28, -10.643], [-0.02, 3.66, -10.141], [1.626, 2.755, -10.641], [-3.169, 3.607, -10.062], [-0.041, 5.526, -10.741], [-4.786, 2.823, -10.681], [-1.616, 2.696, -10.703], [-1.598, 0.877, -10.037], [-6.373, 3.7, -9.995], [-1.528, 6.484, -10.028], [3.109, 3.732, -10.005], [-3.204, 5.555, -10.599], [-6.378, 3.675, -8.038], [-1.599, 0.912, -8.067], [-1.586, 6.447, -8.089], [3.178, 3.686, -8.072], [-4.777, 2.752, -7.479], [-1.581, 2.754, -7.468], [0.008, 5.518, -7.486], [-3.189, 5.515, -7.48], [-3.18, 3.667, -8.104], [0.002, 3.678, -8.109], [1.593, 6.442, -8.133], [-0.011, -0.004, -7.442], [1.584, 2.762, -7.459], [3.176, 5.528, -7.464], [-4.774, 2.756, -5.502], [-3.179, 5.518, -5.514], [-1.582, 2.762, -5.502], [0.006, 5.52, -5.511], [-0.001, -0.004, -5.484], [1.597, 2.761, -5.497], [3.184, 5.52, -5.501], [-6.37, 3.678, -4.876], [3.197, 3.676, -4.878], [-3.181, 3.678, -4.88], [-1.59, 6.436, -4.877], [-1.601, 0.92, -4.875], [0.008, 3.685, -4.873], [1.593, 6.441, -4.876], [-6.377, 3.682, -2.917], [3.188, 3.682, -2.917], [-3.188, 3.682, -2.917], [-1.594, 6.443, -2.917], [-1.594, 0.92, -2.917], [0.0, 3.682, -2.917], [1.594, 6.443, -2.917], [-4.783, 2.761, -2.277], [-3.188, 5.522, -2.277], [-1.594, 2.761, -2.277], [0.0, 5.522, -2.277], [0.0, 0.0, -2.277], [1.594, 2.761, -2.277], [3.188, 5.522, -2.277], [-4.783, 2.761, -0.32], [-3.188, 5.522, -0.32], [-1.594, 2.761, -0.32], [0.0, 5.522, -0.32], [0.0, 0.0, -0.32], [1.594, 2.761, -0.32], [3.188, 5.522, -0.32], [-6.377, 3.682, 0.32], [3.188, 3.682, 0.32], [-3.188, 3.682, 0.32], [-1.594, 6.443, 0.32], [-1.594, 0.92, 0.32], [0.0, 3.682, 0.32], [1.594, 6.443, 0.32], [-6.377, 3.682, 2.277], [3.188, 3.682, 2.277], [-3.188, 3.682, 2.277], [-1.594, 6.443, 2.277], [-1.594, 0.92, 2.277], [0.0, 3.682, 2.277], [1.594, 6.443, 2.277], [-4.783, 2.761, 2.917], [-3.188, 5.522, 2.917], [-1.594, 2.761, 2.917], [0.0, 5.522, 2.917], [0.0, 0.0, 2.917], [1.594, 2.761, 2.917], [3.188, 5.522, 2.917], [-4.776, 2.761, 4.86], [-3.192, 5.521, 4.861], [-1.594, 2.771, 4.861], [0.002, 5.52, 4.861], [0.001, 0.002, 4.862], [1.599, 2.766, 4.863], [3.185, 5.529, 4.861], [-6.368, 3.683, 5.499], [3.193, 3.691, 5.518], [-3.19, 3.683, 5.53], [-1.596, 6.437, 5.499], [-1.598, 0.929, 5.499], [0.003, 3.68, 5.522], [1.588, 6.445, 5.521], [-1.603, 6.424, 7.431], [-1.606, 0.946, 7.431], [-6.351, 3.679, 7.431], [3.204, 3.704, 7.459], [1.574, 6.451, 7.464], [0.008, 3.668, 7.465], [-3.191, 3.683, 7.477], [-1.596, 8.285, 8.011], [1.625, 2.754, 8.091], [3.18, 5.557, 8.111], [-0.018, 5.509, 8.116], [-3.191, 5.528, 8.133], [-1.591, 2.766, 8.137], [-4.783, 2.755, 8.151], [-1.596, 8.286, 9.897], [1.705, 2.725, 10.012], [3.173, 5.639, 10.038], [-0.079, 5.459, 10.045], [-3.189, 5.516, 10.08], [-1.609, 2.778, 10.086], [-4.766, 2.77, 10.107], [3.208, 3.803, 10.774], [-6.428, 3.641, 10.756], [0.102, 3.604, 10.763], [-3.186, 3.694, 10.768], [-1.609, 6.515, 10.774], [-1.533, 0.902, 10.772], [1.49, 6.402, 10.852], [0.021, 1.854, 12.066], [1.584, 4.593, 12.126], [4.79, 4.615, 12.108], [-0.03, 7.358, 12.121], [-3.165, 3.747, 12.827], [-0.586, 4.42, 13.984], [3.099, 3.199, 14.147], [-5.575, 3.576, 14.355], [-1.467, 2.107, 14.455], [0.02, 0.126, 14.277], [-3.918, 1.713, 14.845], [-2.388, 6.032, 14.675], [1.544, 4.844, 15.292], [-1.106, 3.676, 16.654], [-5.725, 5.104, 16.7], [-0.071, 7.052, 16.194], [4.326, 5.505, 16.195], [1.084, 4.367, 18.179], [-2.991, 5.596, 17.234], [0.157, 1.856, 18.349], [-3.903, 2.976, 17.199], [-0.848, 6.0, 18.662], [3.546, 4.417, 18.716], [-6.073, 2.855, 18.743], [-2.348, 1.555, 18.706], [-3.652, 4.123, 19.897], [-0.371, 3.477, 20.537], [-2.305, 8.246, 20.369], [1.467, 6.265, 20.388]]}, "structure_relaxed_in_r2scan": {"lattice_angstrom": [[6.377, 5.523, 0.0], [-7.971, 2.761, 0.0], [-3.46, -3.276, 36.389]], "species": ["Ga", "Ga", "Ga", "Ga", "Ga", "Ga", "Ga", "Ga", "Ga", "Mg", "Mg", "Mg", "N", "Ga", "Ga", "N", "Ga", "N", "Ga", "Ga", "Ga", "N", "N", "N", "N", "Mg", "Ga", "Ga", "Ga", "Ga", "N", "N", "N", "N", "Ga", "Ga", "Ga", "N", "N", "N", "Ga", "Ga", "Ga", "Ga", "Ga", "Ga", "Ga", "N", "N", "N", "N", "N", "N", "N", "Ga", "Ga", "Ga", "Ga", "Ga", "Ga", "Ga", "N", "N", "N", "N", "N", "N", "N", "Ga", "Ga", "Ga", "Ga", "Ga", "Ga", "Ga", "N", "N", "N", "N", "N", "N", "N", "Ga", "Ga", "Ga", "Ga", "Ga", "Ga", "Ga", "N", "N", "N", "N", "N", "N", "N", "Ga", "Ga", "Ga", "Ga", "Ga", "Ga", "Ga", "N", "N", "N", "N", "N", "N", "N", "Ga", "Ga", "Ga", "Ga", "Ga", "Ga", "Ga", "N", "N", "N", "N", "N", "N", "N", "Ga", "Ga", "Ga", "Ga", "Ga", "Ga", "Ga", "N", "N", "N", "N", "N", "N", "N", "Mg", "Mg", "Mg", "Mg", "Mg", "Ga", "Ga", "Ga", "Ga", "Ga", "Ga", "Ga", "Ga", "Mg", "Mg", "Mg", "Mg", "Ga", "Ga", "Ga", "Ga", "Ga", "Ga", "Ga", "Ga", "Mg", "Mg", "Mg", "Mg"], "cartesian_positions_angstrom": [[0.612, 1.558, -15.189], [-2.595, 6.752, -14.84], [1.07, 5.344, -15.014], [-4.663, 3.541, -15.288], [-1.639, 1.663, -13.392], [-0.739, 5.799, -13.274], [2.524, 1.656, -12.955], [3.289, 4.897, -13.435], [-1.22, 8.301, -13.137], [1.669, 7.221, -13.22], [0.474, 3.437, -13.142], [-2.791, 4.077, -13.367], [1.577, 6.426, -10.143], [3.167, 5.454, -10.777], [-1.583, 8.276, -10.644], [-0.031, 3.648, -10.116], [1.62, 2.724, -10.65], [-3.165, 3.596, -10.048], [-0.062, 5.52, -10.751], [-4.791, 2.8, -10.655], [-1.626, 2.683, -10.756], [-1.622, 0.865, -10.066], [-6.384, 3.678, -9.967], [-1.54, 6.479, -10.009], [3.107, 3.708, -10.008], [-3.199, 5.537, -10.623], [-6.388, 3.67, -8.038], [-1.612, 0.903, -8.105], [-1.591, 6.441, -8.094], [3.17, 3.682, -8.092], [-4.782, 2.737, -7.46], [-1.59, 2.744, -7.462], [0.004, 5.503, -7.472], [-3.196, 5.508, -7.467], [-3.181, 3.66, -8.112], [-0.01, 3.665, -8.123], [1.586, 6.427, -8.142], [-0.021, -0.007, -7.434], [1.578, 2.758, -7.443], [3.171, 5.524, -7.457], [-4.782, 2.748, -5.509], [-3.193, 5.514, -5.516], [-1.594, 2.754, -5.512], [0.0, 5.514, -5.517], [-0.011, -0.007, -5.495], [1.587, 2.76, -5.5], [3.18, 5.521, -5.509], [-6.378, 3.675, -4.867], [3.187, 3.679, -4.868], [-3.19, 3.674, -4.869], [-1.596, 6.432, -4.868], [-1.603, 0.917, -4.862], [-0.006, 3.678, -4.863], [1.588, 6.436, -4.863], [-6.377, 3.682, -2.917], [3.188, 3.682, -2.917], [-3.188, 3.682, -2.917], [-1.594, 6.443, -2.917], [-1.594, 0.92, -2.917], [0.0, 3.682, -2.917], [1.594, 6.443, -2.917], [-4.783, 2.761, -2.277], [-3.188, 5.522, -2.277], [-1.594, 2.761, -2.277], [0.0, 5.522, -2.277], [0.0, 0.0, -2.277], [1.594, 2.761, -2.277], [3.188, 5.522, -2.277], [-4.783, 2.761, -0.32], [-3.188, 5.522, -0.32], [-1.594, 2.761, -0.32], [0.0, 5.522, -0.32], [0.0, 0.0, -0.32], [1.594, 2.761, -0.32], [3.188, 5.522, -0.32], [-6.377, 3.682, 0.32], [3.188, 3.682, 0.32], [-3.188, 3.682, 0.32], [-1.594, 6.443, 0.32], [-1.594, 0.92, 0.32], [0.0, 3.682, 0.32], [1.594, 6.443, 0.32], [-6.377, 3.682, 2.277], [3.188, 3.682, 2.277], [-3.188, 3.682, 2.277], [-1.594, 6.443, 2.277], [-1.594, 0.92, 2.277], [0.0, 3.682, 2.277], [1.594, 6.443, 2.277], [-4.783, 2.761, 2.917], [-3.188, 5.522, 2.917], [-1.594, 2.761, 2.917], [0.0, 5.522, 2.917], [0.0, 0.0, 2.917], [1.594, 2.761, 2.917], [3.188, 5.522, 2.917], [-4.777, 2.753, 4.866], [-3.192, 5.512, 4.867], [-1.595, 2.762, 4.867], [0.001, 5.511, 4.867], [0.001, -0.006, 4.869], [1.6, 2.758, 4.87], [3.185, 5.522, 4.867], [-6.368, 3.674, 5.495], [3.194, 3.684, 5.509], [-3.19, 3.674, 5.524], [-1.596, 6.428, 5.492], [-1.598, 0.922, 5.494], [0.003, 3.67, 5.514], [1.587, 6.437, 5.514], [-1.604, 6.41, 7.435], [-1.606, 0.933, 7.439], [-6.35, 3.664, 7.44], [3.205, 3.69, 7.462], [1.575, 6.438, 7.468], [0.006, 3.653, 7.47], [-3.19, 3.666, 7.487], [-1.596, 8.269, 7.994], [1.625, 2.741, 8.071], [3.179, 5.542, 8.091], [-0.017, 5.494, 8.101], [-3.19, 5.513, 8.117], [-1.59, 2.753, 8.131], [-4.782, 2.74, 8.141], [-1.597, 8.262, 9.899], [1.707, 2.708, 10.008], [3.172, 5.612, 10.037], [-0.079, 5.433, 10.045], [-3.193, 5.499, 10.086], [-1.606, 2.753, 10.108], [-4.776, 2.748, 10.126], [3.214, 3.783, 10.739], [-6.432, 3.628, 10.712], [0.106, 3.578, 10.747], [-3.189, 3.676, 10.761], [-1.608, 6.488, 10.744], [-1.535, 0.875, 10.738], [1.486, 6.377, 10.825], [0.071, 1.798, 12.08], [1.562, 4.565, 12.155], [4.783, 4.612, 12.152], [-0.066, 7.267, 12.168], [-3.172, 3.749, 12.842], [-0.587, 4.578, 14.045], [3.036, 3.176, 14.099], [-5.593, 3.515, 14.31], [-1.458, 2.163, 14.363], [0.015, 0.126, 14.26], [-3.834, 1.737, 14.936], [-2.529, 6.074, 14.804], [1.572, 4.895, 15.358], [-1.243, 3.718, 16.628], [-5.834, 5.102, 16.65], [-0.127, 6.998, 16.219], [4.644, 5.79, 16.42], [0.968, 4.442, 18.116], [-3.014, 5.732, 17.345], [0.052, 1.936, 18.298], [-3.982, 2.996, 17.311], [-0.888, 6.119, 18.775], [3.383, 4.513, 18.682], [-6.108, 2.99, 18.845], [-2.395, 1.63, 18.813], [-3.687, 4.174, 19.844], [-0.106, 3.548, 20.587], [-2.238, 8.416, 20.47], [1.698, 6.229, 20.386]]}}, {"contact_face": "(0001)", "contact_strains_percent": [-1.4, -1.4], "area_angstrom2": 61.6, "formula": "Ga94Mg20N63", "electron_barrier_eV": 0.33, "hole_barrier_eV": 2.82, "interface_energy_J_per_m2": 0.84, "rough_electron_barrier_at_the_opposite_face_eV": 1.68, "k_mesh": [4, 4, 1], "largest_force_eV_per_angstrom": 0.121, "relaxation_settled": true, "thickest_mixed_layer_angstrom": 0.2, "contact_atoms": 52, "contact_atoms_over_3.6_angstrom_from_the_semiconductors": 36, "structure_from_the_learned_potential": {"lattice_angstrom": [[6.377, 5.523, 0.0], [-7.971, 2.761, 0.0], [1.527, 0.911, 39.216]], "species": ["Ga", "Ga", "Ga", "Ga", "Ga", "Ga", "Ga", "Ga", "Mg", "Mg", "N", "Mg", "Ga", "N", "N", "Ga", "N", "Ga", "N", "Ga", "N", "N", "Ga", "Ga", "Ga", "Ga", "Ga", "N", "Ga", "N", "N", "N", "N", "Ga", "N", "N", "Ga", "Ga", "Ga", "Ga", "Ga", "Ga", "Ga", "Ga", "Ga", "N", "N", "N", "N", "N", "N", "N", "Ga", "Ga", "Ga", "Ga", "Ga", "Ga", "Ga", "N", "N", "N", "N", "N", "N", "N", "Ga", "Ga", "Ga", "Ga", "Ga", "Ga", "Ga", "N", "N", "N", "N", "N", "N", "N", "Ga", "Ga", "Ga", "Ga", "Ga", "Ga", "Ga", "N", "N", "N", "N", "N", "N", "N", "Ga", "Ga", "Ga", "Ga", "Ga", "Ga", "Ga", "N", "N", "N", "N", "N", "N", "N", "Ga", "Ga", "Ga", "Ga", "Ga", "Ga", "Ga", "N", "N", "N", "N", "N", "N", "N", "Ga", "Ga", "Ga", "Ga", "Ga", "Ga", "Ga", "N", "N", "N", "N", "N", "N", "N", "Mg", "Mg", "Mg", "Mg", "Mg", "Ga", "Ga", "Ga", "Ga", "Ga", "Ga", "Ga", "Ga", "Mg", "Mg", "Mg", "Mg", "Ga", "Ga", "Ga", "Ga", "Ga", "Ga", "Ga", "Ga", "Mg", "Mg", "Mg", "Mg", "Ga", "Ga", "Ga", "Ga", "Ga", "Ga", "Ga", "Ga", "Mg", "Mg", "Mg", "Mg"], "cartesian_positions_angstrom": [[1.877, 3.564, -13.347], [-1.709, 5.11, -14.872], [1.938, 7.816, -13.595], [-3.929, 4.799, -13.47], [5.377, 6.319, -14.672], [3.231, 5.683, -13.389], [-0.874, 3.084, -13.396], [-0.355, 7.499, -14.856], [5.744, 4.243, -12.914], [1.459, 1.028, -12.694], [-1.769, 6.578, -10.893], [-0.025, 5.587, -10.894], [-1.438, 2.844, -10.92], [-6.371, 3.755, -10.49], [3.192, 3.785, -9.996], [-4.649, 2.757, -10.802], [-3.076, 3.674, -10.115], [-3.356, 5.442, -10.832], [1.617, 6.494, -10.096], [3.254, 5.646, -10.781], [-1.542, 1.07, -10.105], [0.035, 3.744, -10.051], [-1.577, 8.307, -10.154], [1.592, 2.978, -10.712], [0.015, 3.707, -8.175], [1.593, 6.464, -8.208], [-3.15, 3.721, -8.15], [-3.18, 5.518, -7.411], [-1.687, 1.074, -8.173], [-1.592, 8.272, -8.054], [1.62, 2.805, -7.447], [3.198, 5.597, -7.488], [-4.759, 2.765, -7.516], [3.239, 3.758, -8.13], [0.036, 5.537, -7.48], [-1.564, 2.844, -7.421], [-6.282, 3.758, -7.989], [-1.562, 6.38, -7.766], [-4.765, 2.733, -5.521], [-3.27, 5.521, -5.474], [-1.584, 2.815, -5.502], [0.079, 5.524, -5.495], [-0.031, 0.059, -5.279], [1.564, 2.809, -5.498], [3.177, 5.551, -5.52], [-6.389, 3.683, -4.988], [3.154, 3.711, -4.894], [-3.213, 3.67, -4.872], [-1.607, 6.471, -4.975], [-1.61, 0.961, -4.9], [0.024, 3.711, -4.882], [1.619, 6.437, -4.855], [-6.377, 3.682, -2.917], [3.188, 3.682, -2.917], [-3.188, 3.682, -2.917], [-1.594, 6.443, -2.917], [-1.594, 0.92, -2.917], [0.0, 3.682, -2.917], [1.594, 6.443, -2.917], [-4.783, 2.761, -2.277], [-3.188, 5.522, -2.277], [-1.594, 2.761, -2.277], [0.0, 5.522, -2.277], [0.0, 0.0, -2.277], [1.594, 2.761, -2.277], [3.188, 5.522, -2.277], [-4.783, 2.761, -0.32], [-3.188, 5.522, -0.32], [-1.594, 2.761, -0.32], [0.0, 5.522, -0.32], [0.0, 0.0, -0.32], [1.594, 2.761, -0.32], [3.188, 5.522, -0.32], [-6.377, 3.682, 0.32], [3.188, 3.682, 0.32], [-3.188, 3.682, 0.32], [-1.594, 6.443, 0.32], [-1.594, 0.92, 0.32], [0.0, 3.682, 0.32], [1.594, 6.443, 0.32], [-6.377, 3.682, 2.277], [3.188, 3.682, 2.277], [-3.188, 3.682, 2.277], [-1.594, 6.443, 2.277], [-1.594, 0.92, 2.277], [0.0, 3.682, 2.277], [1.594, 6.443, 2.277], [-4.783, 2.761, 2.917], [-3.188, 5.522, 2.917], [-1.594, 2.761, 2.917], [0.0, 5.522, 2.917], [0.0, 0.0, 2.917], [1.594, 2.761, 2.917], [3.188, 5.522, 2.917], [-4.787, 2.761, 4.86], [-3.188, 5.525, 4.861], [-1.597, 2.755, 4.86], [0.007, 5.523, 4.859], [0.009, 0.004, 4.86], [1.588, 2.772, 4.86], [3.188, 5.532, 4.86], [-6.372, 3.696, 5.508], [3.185, 3.691, 5.489], [-3.192, 3.677, 5.491], [-1.586, 6.444, 5.489], [-1.587, 0.913, 5.509], [-0.014, 3.683, 5.509], [1.594, 6.446, 5.517], [3.176, 3.703, 7.421], [-3.199, 3.666, 7.423], [-1.573, 6.448, 7.421], [-1.588, 0.906, 7.452], [-0.019, 3.69, 7.452], [-6.363, 3.7, 7.452], [1.593, 6.447, 7.462], [-3.189, 5.526, 8.022], [-1.614, 2.745, 8.106], [1.586, 2.792, 8.105], [-1.568, 8.28, 8.105], [3.19, 5.525, 8.13], [-0.003, 5.524, 8.134], [-4.784, 2.766, 8.134], [-3.188, 5.529, 9.906], [-1.684, 2.7, 10.03], [1.582, 2.88, 10.028], [-1.49, 8.244, 10.028], [3.18, 5.539, 10.074], [0.017, 5.532, 10.079], [-4.785, 2.752, 10.079], [1.597, 6.447, 10.741], [-0.116, 3.642, 10.788], [-1.497, 0.848, 10.782], [-6.359, 3.811, 10.782], [3.248, 3.67, 10.77], [-3.202, 3.75, 10.77], [-1.639, 6.406, 10.769], [0.007, 1.844, 12.1], [-1.588, 4.634, 12.11], [-4.765, 4.59, 12.11], [4.753, 4.604, 12.111], [1.613, 6.432, 12.788], [0.828, 4.037, 14.123], [-6.389, 2.792, 14.14], [-2.289, 1.38, 14.116], [-3.178, 5.55, 14.248], [-3.947, 3.188, 14.676], [3.172, 4.652, 14.83], [-0.717, 5.95, 14.713], [0.029, 1.814, 14.94], [1.588, 6.546, 16.27], [5.649, 4.943, 16.171], [-1.62, 3.712, 16.147], [2.497, 2.278, 16.179], [3.225, 4.673, 17.674], [-0.722, 5.884, 17.719], [0.027, 1.78, 17.687], [-3.961, 3.259, 17.751], [-2.36, 1.459, 18.45], [-6.362, 2.686, 18.388], [0.878, 4.042, 18.406], [-3.15, 5.572, 18.377], [1.686, 6.348, 19.858], [5.544, 5.111, 19.883], [-1.529, 3.763, 19.812], [2.499, 2.234, 19.829], [-2.309, 1.559, 21.362], [-6.346, 2.678, 21.047], [0.904, 4.014, 21.213], [-3.104, 5.55, 21.358], [3.274, 4.723, 21.677], [-0.611, 5.929, 21.849], [0.182, 1.706, 22.043], [-4.154, 3.237, 22.078], [2.613, 6.22, 24.001], [5.423, 4.843, 23.581], [-1.36, 3.644, 23.418], [2.836, 2.854, 23.509]]}, "structure_relaxed_in_r2scan": {"lattice_angstrom": [[6.377, 5.523, 0.0], [-7.971, 2.761, 0.0], [1.753, 0.57, 39.454]], "species": ["Ga", "Ga", "Ga", "Ga", "Ga", "Ga", "Ga", "Ga", "Mg", "Mg", "N", "Mg", "Ga", "N", "N", "Ga", "N", "Ga", "N", "Ga", "N", "N", "Ga", "Ga", "Ga", "Ga", "Ga", "N", "Ga", "N", "N", "N", "N", "Ga", "N", "N", "Ga", "Ga", "Ga", "Ga", "Ga", "Ga", "Ga", "Ga", "Ga", "N", "N", "N", "N", "N", "N", "N", "Ga", "Ga", "Ga", "Ga", "Ga", "Ga", "Ga", "N", "N", "N", "N", "N", "N", "N", "Ga", "Ga", "Ga", "Ga", "Ga", "Ga", "Ga", "N", "N", "N", "N", "N", "N", "N", "Ga", "Ga", "Ga", "Ga", "Ga", "Ga", "Ga", "N", "N", "N", "N", "N", "N", "N", "Ga", "Ga", "Ga", "Ga", "Ga", "Ga", "Ga", "N", "N", "N", "N", "N", "N", "N", "Ga", "Ga", "Ga", "Ga", "Ga", "Ga", "Ga", "N", "N", "N", "N", "N", "N", "N", "Ga", "Ga", "Ga", "Ga", "Ga", "Ga", "Ga", "N", "N", "N", "N", "N", "N", "N", "Mg", "Mg", "Mg", "Mg", "Mg", "Ga", "Ga", "Ga", "Ga", "Ga", "Ga", "Ga", "Ga", "Mg", "Mg", "Mg", "Mg", "Ga", "Ga", "Ga", "Ga", "Ga", "Ga", "Ga", "Ga", "Mg", "Mg", "Mg", "Mg", "Ga", "Ga", "Ga", "Ga", "Ga", "Ga", "Ga", "Ga", "Mg", "Mg", "Mg", "Mg"], "cartesian_positions_angstrom": [[1.775, 3.5, -13.286], [-1.781, 5.323, -14.926], [1.666, 7.887, -13.327], [-3.771, 4.766, -13.246], [4.907, 6.496, -14.795], [3.032, 5.76, -13.226], [-1.057, 3.208, -13.377], [-0.468, 7.705, -15.015], [5.464, 4.401, -12.992], [1.014, 1.053, -12.851], [-1.691, 6.447, -10.056], [0.004, 5.518, -10.602], [-1.564, 2.792, -10.754], [-6.355, 3.685, -10.083], [3.186, 3.7, -10.031], [-4.766, 2.723, -10.726], [-3.183, 3.662, -10.065], [-3.242, 5.484, -10.726], [1.664, 6.465, -10.032], [3.214, 5.548, -10.686], [-1.591, 0.965, -10.048], [0.004, 3.61, -10.019], [-1.629, 8.271, -10.667], [1.601, 2.815, -10.683], [-0.001, 3.665, -8.099], [1.609, 6.445, -8.107], [-3.185, 3.671, -8.109], [-3.193, 5.51, -7.452], [-1.595, 0.938, -8.097], [-1.592, 8.285, -7.469], [1.6, 2.756, -7.45], [3.198, 5.523, -7.446], [-4.782, 2.763, -7.456], [3.193, 3.685, -8.085], [-0.002, 5.524, -7.475], [-1.599, 2.765, -7.439], [-6.368, 3.684, -8.11], [-1.615, 6.435, -8.121], [-4.783, 2.762, -5.511], [-3.188, 5.518, -5.508], [-1.595, 2.762, -5.501], [-0.0, 5.524, -5.522], [0.003, -0.002, -5.52], [1.596, 2.759, -5.506], [3.192, 5.523, -5.504], [-6.378, 3.68, -4.864], [3.19, 3.68, -4.862], [-3.19, 3.68, -4.859], [-1.594, 6.443, -4.868], [-1.589, 0.919, -4.862], [0.002, 3.685, -4.865], [1.594, 6.442, -4.866], [-6.377, 3.682, -2.917], [3.188, 3.682, -2.917], [-3.188, 3.682, -2.917], [-1.594, 6.443, -2.917], [-1.594, 0.92, -2.917], [0.0, 3.682, -2.917], [1.594, 6.443, -2.917], [-4.783, 2.761, -2.277], [-3.188, 5.522, -2.277], [-1.594, 2.761, -2.277], [0.0, 5.522, -2.277], [0.0, 0.0, -2.277], [1.594, 2.761, -2.277], [3.188, 5.522, -2.277], [-4.783, 2.761, -0.32], [-3.188, 5.522, -0.32], [-1.594, 2.761, -0.32], [0.0, 5.522, -0.32], [0.0, 0.0, -0.32], [1.594, 2.761, -0.32], [3.188, 5.522, -0.32], [-6.377, 3.682, 0.32], [3.188, 3.682, 0.32], [-3.188, 3.682, 0.32], [-1.594, 6.443, 0.32], [-1.594, 0.92, 0.32], [0.0, 3.682, 0.32], [1.594, 6.443, 0.32], [-6.377, 3.682, 2.277], [3.188, 3.682, 2.277], [-3.188, 3.682, 2.277], [-1.594, 6.443, 2.277], [-1.594, 0.92, 2.277], [0.0, 3.682, 2.277], [1.594, 6.443, 2.277], [-4.783, 2.761, 2.917], [-3.188, 5.522, 2.917], [-1.594, 2.761, 2.917], [0.0, 5.522, 2.917], [0.0, 0.0, 2.917], [1.594, 2.761, 2.917], [3.188, 5.522, 2.917], [-4.788, 2.759, 4.863], [-3.189, 5.523, 4.865], [-1.595, 2.756, 4.864], [0.004, 5.52, 4.863], [0.005, 0.003, 4.864], [1.589, 2.765, 4.863], [3.187, 5.529, 4.864], [-6.374, 3.69, 5.518], [3.183, 3.689, 5.498], [-3.192, 3.675, 5.499], [-1.587, 6.444, 5.499], [-1.59, 0.916, 5.518], [-0.008, 3.682, 5.519], [1.593, 6.444, 5.527], [3.175, 3.703, 7.437], [-3.203, 3.664, 7.439], [-1.572, 6.441, 7.438], [-1.585, 0.904, 7.468], [-0.022, 3.684, 7.469], [-6.366, 3.701, 7.468], [1.591, 6.445, 7.482], [-3.191, 5.524, 8.01], [-1.617, 2.744, 8.104], [1.585, 2.792, 8.108], [-1.565, 8.275, 8.097], [3.194, 5.526, 8.124], [-0.002, 5.515, 8.133], [-4.79, 2.768, 8.132], [-3.194, 5.525, 9.913], [-1.686, 2.697, 10.046], [1.577, 2.872, 10.052], [-1.493, 8.24, 10.036], [3.182, 5.535, 10.083], [0.012, 5.526, 10.098], [-4.792, 2.755, 10.097], [1.597, 6.444, 10.739], [-0.124, 3.638, 10.802], [-1.496, 0.838, 10.765], [-6.362, 3.807, 10.79], [3.244, 3.668, 10.754], [-3.207, 3.747, 10.754], [-1.643, 6.403, 10.747], [-0.018, 1.831, 12.131], [-1.617, 4.656, 12.135], [-4.745, 4.593, 12.162], [4.735, 4.582, 12.142], [1.658, 6.445, 12.804], [0.883, 4.064, 14.221], [-6.338, 2.811, 14.214], [-2.275, 1.422, 14.133], [-3.148, 5.543, 14.256], [-3.959, 3.198, 14.769], [3.216, 4.658, 14.792], [-0.723, 5.967, 14.66], [0.024, 1.818, 14.958], [1.587, 6.469, 16.32], [5.627, 4.919, 16.238], [-1.64, 3.731, 16.244], [2.482, 2.343, 16.27], [3.246, 4.68, 17.778], [-0.718, 5.913, 17.86], [0.031, 1.827, 17.767], [-4.013, 3.239, 17.8], [-2.332, 1.487, 18.472], [-6.36, 2.732, 18.493], [0.946, 4.081, 18.506], [-3.127, 5.555, 18.384], [1.711, 6.44, 20.005], [5.528, 5.072, 19.993], [-1.48, 3.82, 19.992], [2.59, 2.244, 19.996], [-2.301, 1.538, 21.389], [-6.376, 2.711, 21.274], [0.977, 4.081, 21.371], [-3.101, 5.533, 21.559], [3.321, 4.746, 21.94], [-0.639, 5.908, 22.033], [0.079, 1.791, 22.105], [-4.08, 3.222, 22.093], [2.719, 5.972, 24.377], [5.423, 4.464, 23.959], [-1.635, 3.646, 23.737], [2.599, 2.789, 23.722]]}}], "notes_on_the_results": {"notes": ["in 1 of its 2 cells the two crystals have mixed, so the interface isn't abrupt: the barrier there is that of the mixed layer found, and not of the contact's own crystal and face, and the interface energy includes the heat of that reaction, as far as this thin cell and short search let it go", "the search could add or remove atoms at the chemical potentials given, as if from a reservoir, and the interface energy includes what that gained; had the two crystals been their only source, with pure elements left over, the same cells would give 1.03 J/m², or less if those elements reacted in turn"]}, "run_times": ["structure search with the learned potential PET-MAD, 2 runs (167 to 177 atoms): 865 to 912 s each on 16 vCPUs (AMD EPYC).", "r²SCAN relaxation in our DFT code, 2 runs (167 to 177 atoms): 393 to 424 s each on 16 vCPUs (AMD EPYC, Intel Xeon).", "r²SCAN single point in our DFT code (167 atoms): 839 s on 16 vCPUs (AMD EPYC).", "r²SCAN single point in our DFT code (177 atoms): 218 s on 16 vCPUs (AMD EPYC)."]}